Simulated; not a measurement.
{"formula": "La2PtO4", "space_group": "Cmce", "property": "Seebeck coefficient against doping and temperature", "of": {"carriers": "holes"}, "method": {"name": "Boltzmann equation at a constant relaxation time, on HSE06's bands with spin–orbit coupling, as our own script fitted them to its levels and r²SCAN's", "program": "The DFT code and BoltzTraP2 26.3.1", "known_error": "In our tests on 16 doped crystals with gaps under 1 eV in r²SCAN, it missed 66 measured coefficients by 20 μV/K in the median, and nine in ten by under 70."}, "notes": ["BoltzTraP2 interpolated the bands from 301 k-points that symmetry leaves distinct, and misses further points near the edges by about 1 meV.", "Each mass is that of one parabolic band with as many holes and the same conductivity or Seebeck coefficient.", "While one sign of carrier conducts, the coefficient depends on how the relaxation time changes with energy, and not on its length. The second set of values has scattering in proportion to the density of states, which in doped crystals missed measurements by more, nearly always falling short, and sometimes had the wrong sign.", "Doping only moves the Fermi level in the static crystal's bands, which is crude at 10²¹ per cm³. Phonon drag and polarons are left out, and whether the crystal can be so doped or so heated isn't calculated.", "The remaining notes are on the crystal's structure and ground state.", "With spin–orbit coupling a gap in r²SCAN is usually too narrow, so it needn't be nearer the real one than the gap without."], "caution": "Some of these results are doubtful; see the notes after them.", "structure": {"cell": {"a": 13.118, "b": 5.709, "c": 5.706}, "sites": [["La", "8d", 0.3454, 0, 0], ["Pt", "4a", 0, 0, 0], ["O", "8e", 0.25, 0.2427, 0.25], ["O", "8f", 0, 0.1941, 0.6941]], "relaxed_in": "r²SCAN", "starting_structure": "a calculated one from the Alexandria database"}, "values": {"net_doping_per_cm3": [1e+18, 1e+19, 1e+20, 1e+21], "seebeck_coefficient_microvolt_per_K": {"300 K": [648, 450, 264, 142], "600 K": [785, 587, 391, 210], "900 K": [828, 630, 432, 237]}, "seebeck_coefficient_with_scattering_by_density_of_states_microvolt_per_K": {"300 K": [553, 356, 171, 65], "600 K": [707, 509, 318, 175], "900 K": [796, 599, 404, 228]}, "seebeck_coefficient_by_axis_microvolt_per_K": {"a": {"300 K": [567, 369, 177, 53], "600 K": [679, 481, 286, 121], "900 K": [747, 549, 353, 173]}, "b": {"300 K": [652, 455, 268, 143], "600 K": [787, 589, 393, 210], "900 K": [829, 631, 433, 237]}, "c": {"300 K": [648, 451, 265, 144], "600 K": [786, 588, 392, 210], "900 K": [829, 631, 433, 237]}}, "conductivity_over_relaxation_time_1e18_per_ohm_m_s": {"300 K": [0.012, 0.12, 1.2, 10], "600 K": [0.011, 0.11, 1.1, 10], "900 K": [0.01, 0.1, 1.0, 10]}, "conductivity_over_relaxation_time_by_axis_1e18_per_ohm_m_s": {"a": {"300 K": [0.0011, 0.011, 0.095, 0.33], "600 K": [0.00045, 0.0045, 0.042, 0.26], "900 K": [0.00028, 0.0028, 0.027, 0.21]}, "b": {"300 K": [0.017, 0.17, 1.7, 15], "600 K": [0.016, 0.16, 1.6, 15], "900 K": [0.015, 0.15, 1.5, 15]}, "c": {"300 K": [0.018, 0.18, 1.7, 15], "600 K": [0.016, 0.16, 1.6, 15], "900 K": [0.015, 0.15, 1.5, 15]}}, "undoped_seebeck_coefficient_microvolt_per_K": {"900 K": -509}, "undoped_seebeck_coefficient_with_scattering_by_density_of_states_microvolt_per_K": {"900 K": -952}, "undoped_seebeck_coefficient_by_axis_microvolt_per_K": {"a": {"900 K": 1076}, "b": {"900 K": -514}, "c": {"900 K": -511}}, "undoped_conductivity_over_relaxation_time_1e18_per_ohm_m_s": {"900 K": 0.00026}, "undoped_conductivity_over_relaxation_time_by_axis_1e18_per_ohm_m_s": {"a": {"900 K": 1.9e-06}, "b": {"900 K": 0.0004}, "c": {"900 K": 0.0004}}, "undoped_carriers_of_each_sign_per_cm3": {"900 K": 6400000000000000.0}, "fermi_level_below_the_valence_band_top_eV": {"300 K": [-0.12, -0.06, 0.0, 0.09], "600 K": [-0.32, -0.2, -0.08, 0.06], "900 K": [-0.54, -0.36, -0.18, 0.01]}, "conductivity_mass_in_electron_masses": {"300 K": [2.3, 2.3, 2.4, 2.8], "600 K": [2.6, 2.6, 2.7, 2.7], "900 K": [2.7, 2.7, 2.7, 2.7]}, "seebeck_mass_in_electron_masses": {"300 K": [3.3, 3.3, 3.5, 5.7], "600 K": [4.8, 4.8, 4.9, 5.2], "900 K": [4.5, 4.5, 4.5, 4.4]}, "highest_power_factor_over_relaxation_time_1e10_W_per_m_K2_s": {"300 K": 20, "600 K": 45, "900 K": 57}, "doping_at_that_power_factor_per_cm3": {"300 K": 1e+21, "600 K": 1e+21, "900 K": 1e+21}, "seebeck_coefficient_at_that_power_factor_microvolt_per_K": {"300 K": 142, "600 K": 210, "900 K": 237}, "gap_of_these_bands_eV": 1.76}, "ground_state": {"method": "r²SCAN", "program": "dft", "energy_above_hull_meV_per_atom": 36, "magnetic_order": "none"}, "notes_on_the_results": {"notes": ["The bands are r²SCAN's, corrected by a fit to HSE06's own levels at 38 k-points. Near the edges the fit misses a point that is left out of it by about 3 meV, on average.", "The bands have a gap of 1.76 eV, against a gap of 0.73 eV in r²SCAN with spin–orbit coupling. HSE06 places f bands only roughly, so these results would be unreliable if the narrow f bands of La lay near a band edge, which this calculation doesn't tell.", "Within 0.3 eV of their top, the valence bands have maxima at Γ (one valley) and at the zone-boundary point k = (0.5, 0.5, 0.5) (one valley, 0.16 eV lower). Here k is in the reciprocal axes of the conventional cell. Valleys with a barrier of under 15 meV between them count as one.", "The undoped values hang on the gap, and the coefficient above all on the assumption that electrons and holes have the same relaxation time. At 900 K they hold only for a perfect crystal, since a real one's defects can outnumber so few carriers. At 900 K the coefficient can be tens of μV/K off, since the sums count no state over 18 kT from the Fermi level. At 300 and 600 K the gap is too wide for the sums to give them.", "The values without an axis are for grains of all orientations side by side. It can conduct under 5% as well along a as it does at best, so the coefficient there is of little use.", "The highest power factor is sought among the dopings of 10¹⁷ to 10²¹ per cm³ that give the coefficient the carriers' own sign, and leave the Fermi level within 0.5 eV of the gap. At 300, 600 and 900 K it is still rising at one of those limits.", "The remaining notes are on the crystal's structure and ground state.", "Learned potentials relaxed some other structures of this formula and put them higher, and DFT didn't calculate them, so one may still be lower.", "In our tests on compounds of Rh, Ir, Pd, Pt or Au with oxygen or a halogen, so narrow a gap in r²SCAN was typically 45 to 65% narrower than HSE06's, which may itself be too wide."]}, "run_times": {"this_property": ["r²SCAN+SOC single point with band energies, 7 runs (14 atoms, 96 k-points): from 15 s (bands at 8 k-points) to 38 s (bands at 84 k-points) on 16 vCPUs (AMD EPYC), summing to 3.6 min.", "Gaussian-process model of a hybrid's correction to the bands, 3 runs: 1 to 2 s each on 4 vCPUs, summing to 4 s.", "HSE06+SOC single point with band energies, 2 runs (14 atoms, 3×3×3 k-mesh, light settings): 86 s (bands at 12 k-points) and 1.9 min (bands at 18 k-points) on 16 vCPUs (AMD EPYC).", "BoltzTraP2, band interpolation and Boltzmann transport (14 atoms, 7 bands, 301 irreducible k-points): 4 s on 4 vCPUs (Intel Xeon).", "BoltzTraP2, band interpolation and search for valleys (14 atoms, 7 bands, 301 irreducible k-points): 3 s on 4 vCPUs (Intel Xeon).", "Together these used 1.9 vCPU-hours."]}}